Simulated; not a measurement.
{"formula": "Zr6CoSn2", "space_group": "P-62m", "property": "relaxed structure and formation energy", "method": {"name": "r²SCAN", "program": "dft", "known_error": "On alloys and other crystals with few anions or none in our tests, it missed measured formation enthalpies by 0.05 eV per atom and volumes by 1.5% on average. Its competing phases and elements may have used one too. Put on one zero, their energies agreed within 0.13 meV per atom in nine of ten, but about one magnetic run in fifty ended in another state."}, "notes": ["A learned potential took the relaxation's first steps, and DFT finished it. No distortion of lower symmetry was looked for, except any that an order of spins or orbitals brings, so the crystal may be unstable against one.", "The values with spin–orbit coupling rest on a further run, with no atom moved. All the others leave it out.", "The hull is built from a list of measured and predicted phases of these elements, in the same method. Most of those were relaxed by a learned potential and then loosely by DFT, which in a few left the potential's cell as it was.", "In our tests the cohesive energies of 22 transition metals missed by 0.4 eV per atom on average, and a compound carries its elements' errors in proportion.", "The states at the Fermi level are averaged over about 0.1 eV.", "A label such as Zr1 counts that element's sites, in the structure's order.", "The formation energy is relative to ω-Zr (lower in r²SCAN than its usual form), ferromagnetic fcc Co (lower in r²SCAN than its usual form) and grey Sn.", "Our list of phases has no other structure of this formula, so none was compared.", "The relaxed crystal is itself among the listed phases, one from the Materials Project.", "r²SCAN puts the magnetic metals Cr, Fe and Co too low in energy beside many of their compounds, so one that has been made can seem unstable, most of all where that element is among its competing phases. In our tests, the formation energies of CoSb, Co₂P, Zr₂Co, HfCo₂, FeGe, FeSi and Cr₃Si lay about 0.1 to 0.2 eV per atom above measured ones, but those of Pt's alloys with Cr or Fe (CrPt₃, FePt, FePt₃ and Fe₃Pt) lay about as far below. r²SCAN puts grey tin, the reference for Sn, about 0.1 eV per atom too far below white tin, the metal (against the real difference in Mehl et al., arXiv:2010.07168). So a metal's formation energy can be about 0.1 eV too high for each Sn atom, as our fit to measured intermetallics also finds, with a wide scatter. That changes its energy above the hull only where elemental Sn is a competing phase."], "values": {"formation_energy_eV_per_atom": -0.446, "energy_above_hull_meV_per_atom": 0, "cohesive_energy_eV_per_atom": 5.49, "band_gap_eV": 0.0, "states_at_fermi_level_per_eV_per_atom": 0.91, "unenhanced_sommerfeld_coefficient_mJ_per_K2_per_mol_of_atoms": 2.14, "density_g_per_cm3": 7.27, "volume_Å3_per_atom": 21.41, "magnetic_order": "none", "formation_energy_with_spin_orbit_eV_per_atom": -0.448, "band_gap_with_spin_orbit_eV": 0.0, "states_at_fermi_level_with_spin_orbit_per_eV_per_atom": 0.91, "dimensions_of_bonding": 3, "is_polar": false, "nearest_neighbours_Å": {"Zr–Co": 2.59, "Zr–Sn": 3.01}, "neighbours": {"Zr1": "4 Sn at 3.01 Å, 1 Co at 3.17 Å and 8 Zr (4 at 3.27, 2 at 3.39 and 2 at 3.48 Å)", "Zr2": "2 Co at 2.59 Å (84° apart), 2 Sn at 3.11 Å and 10 Zr at 3.27 to 3.48 Å", "Co": "9 Zr (6 at 2.59 and 3 at 3.17 Å)", "Sn": "9 Zr (6 at 3.01 and 3 at 3.11 Å) and 2 Sn at 3.48 Å"}, "shortest_distances_of_other_pairs_Å": {"Co–Co": 3.48}, "lowest_mixture_of_other_formulas": [{"formula": "Zr5Sn3", "space_group": "P6_3/mcm", "share_of_atoms": 0.593, "formation_energy_eV_per_atom": -0.633, "structure_is_from": "the Materials Project"}, {"formula": "ZrCo", "space_group": "Pm-3m", "share_of_atoms": 0.222, "formation_energy_eV_per_atom": -0.318, "structure_is_from": "the Materials Project"}, {"formula": "Zr", "share_of_atoms": 0.185}], "energy_above_that_mixture_meV_per_atom": 0}, "structure": {"cell": {"a": 7.998, "c": 3.479}, "sites": [["Zr", "3f", 0.3962, 0, 0], ["Zr", "3g", 0.7602, 0, 0.5], ["Co", "1a", 0, 0, 0], ["Sn", "2d", "1/3", "2/3", 0.5]], "relaxed_in": "r²SCAN", "before_relaxation": {"source": "a calculated one from the Materials Project", "space_group": "P-62m", "cell": {"a": 7.98, "c": 3.496}, "sites": [["Zr", "3f", 0.397, 0, 0], ["Zr", "3g", 0.7604, 0, 0.5], ["Co", "1a", 0, 0, 0], ["Sn", "2d", "1/3", "2/3", 0.5]]}}, "notes_on_the_results": {"notes": ["No lower state came from starting with parallel or opposed spins."]}, "run_times": {"relaxation_and_ground_state": ["r²SCAN single point, 8 runs: from 14 s (9 atoms, 250 k-points, light settings) to 69 s (18 atoms, 5×5×5 k-mesh, spin-polarised, light settings) on 4 vCPUs (AMD EPYC), summing to 4.3 min.", "r²SCAN single point, 2 runs (18 atoms, 180 k-points, spin-polarised, light settings): 61 to 65 s each on 16 vCPUs (AMD EPYC).", "r²SCAN relaxation (9 atoms, 275 k-points, 5 steps): 30 s on 4 vCPUs (AMD EPYC).", "r²SCAN relaxation (9 atoms, 686 k-points, 5 steps): 21 s on 16 vCPUs (AMD EPYC).", "r²SCAN single point with band energies (9 atoms, 275 k-points, bands at 140 k-points): 15 s on 16 vCPUs (AMD EPYC).", "r²SCAN single point with density of states (9 atoms, 144 k-points, 1,152-point k-mesh for the density of states): 27 s on 4 vCPUs (AMD EPYC).", "r²SCAN+SOC single point with density of states (9 atoms, 144 k-points, 1,152-point k-mesh for the density of states): 31 s on 16 vCPUs (AMD EPYC).", "Together these used 72 vCPU-minutes."]}}